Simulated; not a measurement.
{"formula": "Rb2LiRhCl6", "space_group": "P-3m1", "property": "band gap", "method": {"name": "HSE06, without phonons or spin–orbit coupling, but for the values that name the coupling", "program": "dft", "known_error": "In our tests on 13 compounds of Ru, Rh or Os without moments, to which it gave under 2.3 eV, HSE06's gap was always wider than the measured one, by 0.35 eV on average."}, "notes": ["If this gap lies between the filled and the empty d levels of Rh, excitations within that shell can absorb light far below it."], "values": {"band_gap_eV": 3.33, "gap_type": "indirect", "valence_top_at": "M", "conduction_bottom_at": "L", "least_direct_gap_eV": 3.36, "least_direct_gap_at": "L", "band_gap_with_spin_orbit_eV": 3.31}, "structure": {"cell": {"a": 6.888, "c": 5.928}, "sites": [["Rb", "2d", "1/3", "2/3", 0.2634], ["Li", "1a", 0, 0, 0], ["Rh", "1b", 0, 0, 0.5], ["Cl", "6i", 0.1606, 0.8394, 0.7311]], "relaxed_in": "r²SCAN+rVV10", "starting_structure": "a calculated one from the Materials Project"}, "ground_state": {"method": "r²SCAN+rVV10", "program": "dft", "energy_above_hull_meV_per_atom": 0, "band_gap_eV": 1.97, "magnetic_order": "none"}, "notes_on_the_results": {"notes": ["The gap with spin–orbit coupling is HSE06's, less the 0.02 eV that the coupling takes from the gap in r²SCAN on this structure."]}, "run_times": {"this_property": ["HSE06 single point (10 atoms, 48 k-points): 10 s on 16 vCPUs (AMD EPYC).", "r²SCAN single point, 2 runs (10 atoms): 6 s (48 k-points) and 9 s (180 k-points) on 4 vCPUs (AMD EPYC).", "r²SCAN single point with band energies, 3 runs (10 atoms, 48 k-points): from 8 s (bands at 15 k-points) to 12 s (bands at 53 k-points) on 4 vCPUs, summing to 31 s.", "r²SCAN+SOC single point with band energies (10 atoms, 48 k-points, with a search for the band edges over many further k-points): 9 s on 16 vCPUs (AMD EPYC).", "Together these used 8.1 vCPU-minutes.", "Of these, the runs added for a study of the band edges with spin–orbit coupling (methods run: r²SCAN, r²SCAN+SOC) used 5.5 vCPU-minutes.", "A calculation may also rest on runs that weren't added for it."]}}